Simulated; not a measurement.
{"fragment": "Al(N(CH3)2)F2", "formula": "AlC2H6NF2", "face": "RuAl(100)", "about": "Part of a network of reactions for the thermal atomic layer deposition of RuAl on itself. The slab was cut from the crystal at rev-vdW-DF2's lattice (a = 2.993 Å), and is 8.8 Å thick, with its lowest 57% of atoms held and Al outermost. In rev-vdW-DF2 it had the lowest surface energy of 8 endings of 5 low-index faces that aren't polar, each in its smallest cell, at chemical potentials midway between those of the film's equilibria with its two neighbouring solids. In rev-vdW-DF2's tests of this slab with Cl, CO and an adatom, a finer k-mesh than the energies' moved an energy of adsorption by up to 0.02 eV (0.9%), a wider cell (where the site was the same) by 0.02 eV (0.9%), and more held layers by 0.02 eV (1.2%), where the percentages are of those energies' mean size.", "method": "Plane-wave PAW DFT. rev-vdW-DF2 made the structures and vibrations, from starts that learned potentials proposed, and r²SCAN+rVV10, optB88-vdW and RPBE are single points on those structures. optB88-vdW is close kin to rev-vdW-DF2, so their agreement shows little, and RPBE has no dispersion, so it binds large fragments too weakly. A star marks what is adsorbed. Each fragment is alone in its cell on a clean face, where a film that grows is crowded and rough. Energies are electronic, with no zero-point energy unless they say so. The slab is Al48Ru36, with its lowest 48 atoms held, in a cell of 1.07 nm² by 25 Å, with a dipole correction. Its k-mesh is 2×2 shifted for structures and 3×3 for energies, which are extrapolated from a Gaussian smearing of 0.2 eV. Each energy had a search for lower electronic states. rev-vdW-DF2's also tested for a magnet, and the other methods have spin only where it found one. Free molecules and solids were relaxed in rev-vdW-DF2 too, in cells and meshes of their own, and each method has one cutoff for them and the slab. Atoms count as bonded within 1.22 times the sum of their covalent radii plus 0.1 Å, and hollows of different stacking aren't told apart. Wavenumbers are with the slab held still, so by the reduced mass the stretch of a bond to one of its atoms is too low, by up to about half where that atom is much the lighter.", "search": "The learned potential PET-MAD relaxed 112 starts, which were made by docking it at random sites. It then tried 96 changes to the lowest. Another learned potential relaxed 144 more starts. DFT relaxed 3 of the proposed structures.", "known_errors": ["Against 9 binding energies of H, O and small molecules on Ru, Rh and Ir, derived from measurements, the mean absolute error was 0.33 eV (29% of the mean size) in rev-vdW-DF2, 0.49 (43%) in r²SCAN+rVV10, 0.33 (29%) in optB88-vdW and 0.29 (25%) in RPBE. In rev-vdW-DF2, all of them were too strong. RPBE's error is mostly that of NH₃ and two alkanes, which it binds too weakly or not at all. In rev-vdW-DF2, 7 differences between them of over 0.2 eV (0.61 on average) were 25% off, and 100% had the right sign. So rev-vdW-DF2 missed our pass mark (0.2 eV and 25%, with differences under 50% off and 85% right in sign). Trends between faces are barely tested. No measured case had a halogen, a precursor or a large ligand, or was on Mo or a compound.", "In all 26 whole reactions that were checked against tabulated enthalpies (of metal halides, carbonyls and RuO₄), all four methods put the way from the gaseous precursor to the film too far uphill, by a mean 1.6 to 1.9 eV a molecule (47% to 57% of the mean size). Their spread doesn't show this error, and how it's shared among the steps is unknown.", "A random 75 early fragments were searched again, about three times as hard and from another seed. In rev-vdW-DF2 that found a state over 0.1 eV lower (3% of a mean formation energy) in 6 of them, by at most 0.8 eV. The larger ones among them had had about 50 to 65 starts on PET-MAD, where later ones have 112."], "adsorption_energy_eV": {"reaction": "Al(N(CH3)2)F2(g) → Al(N(CH3)2)F2*", "rev-vdW-DF2": -2.96, "r²SCAN+rVV10": -3.24, "optB88-vdW": -3.04, "RPBE": -1.94, "range": "1.30 eV, 47% of their mean size (0.28 eV without RPBE)", "signs": "agree"}, "formation_energy_eV": {"reaction": "Al(solid) + 2 CH4(g) + NH3(g) + 2 HF(g) → Al(N(CH3)2)F2* + 3.5 H2(g)", "rev-vdW-DF2": -3.95, "r²SCAN+rVV10": -4.03, "optB88-vdW": -4.37, "RPBE": -2.34, "range": "2.03 eV, 55% of their mean size (0.42 eV without RPBE)", "signs": "agree"}, "desorption": {"about": "Whole, by detailed balance with an ideal gas, assuming that every collision sticks with no barrier, on 15 sites a nm². It may react sooner. The adsorbate's atoms vibrate harmonically on a rigid slab, with imaginary modes and those under 50 cm⁻¹ raised to that, which understates the entropy of what is loosely bound.", "°C": [200, 300, 400], "rev-vdW-DF2_zero_point_change_on_adsorbing_eV": 0.03, "free_energy_of_adsorption_at_10_Pa_eV": {"rev-vdW-DF2": [-1.5, -1.21, -0.92], "r²SCAN+rVV10": [-1.78, -1.48, -1.19], "optB88-vdW": [-1.58, -1.28, -0.99], "RPBE": [-0.48, -0.19, 0.1]}, "log10_rate_constant_per_s": {"rev-vdW-DF2": [-12.1, -6.8, -3.1], "r²SCAN+rVV10": [-15.0, -9.2, -5.1], "optB88-vdW": [-12.9, -7.5, -3.6], "RPBE": [-1.3, 2.2, 4.6], "range": [13.7, 11.4, 9.7], "range_without_RPBE": [2.9, 2.4, 2.0]}}, "in_rev-vdW-DF2": {"bonded": "Al to 4 Al and 1 Ru; N to 1 Al; F to 1 Al", "bonds_to_the_slab_Å": {"Al1–Ru(s)": [2.55], "Al1–Al(s)": [2.67, 2.67, 2.93, 2.98], "N6–Al(s)": [2.03], "F12–Al(s)": [1.89]}, "own_bonds_Å": {"Al1–N6": 1.95, "C2–N6": 1.48, "N6–C7": 1.48, "Al1–F11": 1.69, "Al1–F12": 1.83}, "bader_charge_e": -0.46, "bader_charges_e": {"Al1": 2.29, "C2": 0.3, "N6": -1.49, "C7": 0.3, "F11": -0.89, "F12": -0.95}, "work_function_eV": {"clean": 3.36, "with_it": 3.61}, "d_band_centre_of_the_bonded_atoms_when_clean_eV": -1.24, "largest_move_of_a_slab_atom_Å": 0.45, "wavenumbers_cm-1": "74 94 98 131 153 178 205 215 235 242 270 289 330 377 456 495 526 752 902 1027 1077 1100 1137 1213 1384 1412 1417 1436 1439 1453 2876 2887 2943 2947 2985 3014", "poses_and_their_eV_above_it_on_the_structures_mesh": [["Al to 4 Al and 1 Ru; N to 1 Al; F to 1 Al", 0.0], ["Al to 4 Al and 1 Ru; N to 1 Al; F to 1 Al (×2)", 0.07], ["Al to 4 Al and 1 Ru; N to 1 Al; F to 1 Al (×2)", 0.2]], "structure_Å": "Al1 0.00 0.00 1.74; C2 -1.02 -2.41 2.92; H3 -1.01 -3.52 2.92; H4 -1.94 -2.08 2.42; H5 -1.04 -2.06 3.97; N6 0.17 -1.88 2.22; C7 1.38 -2.29 2.97; H8 1.34 -1.93 4.01; H9 2.28 -1.90 2.49; H10 1.44 -3.40 3.00; F11 -0.90 0.84 2.90; F12 1.74 0.51 2.00; Ru(s) -0.18 0.07 -0.81; Al(s) -0.64 2.28 0.02; Al(s) 2.07 0.55 0.14; Al(s) -2.40 -0.36 0.02; Al(s) 0.24 -2.19 0.22"}, "run_times": ["a search for a fragment's poses with the learned potential PET-MAD (96 atoms): 481 s on 16 vCPUs (AMD EPYC).", "relaxations with a learned potential, and not DFT (96 atoms): 21 s on one shared H100.", "rev-vdW-DF2 relaxation of a slab, 4 runs (84 to 96 atoms): 28 to 232 s each on 16 vCPUs (AMD EPYC, Intel Xeon).", "rev-vdW-DF2 single point on a slab, with a search for lower electronic states, 4 runs (84 to 96 atoms): 19 to 302 s each on 16 vCPUs (AMD EPYC).", "r²SCAN+rVV10 single point on a slab, with a search for lower electronic states, 2 runs (84 to 96 atoms): 89 to 193 s each on 16 vCPUs (AMD EPYC, Intel Xeon).", "optB88-vdW single point on a slab, with a search for lower electronic states, 2 runs (84 to 96 atoms): 42 to 151 s each on 16 vCPUs (AMD EPYC, Intel Xeon).", "RPBE single point on a slab, with a search for lower electronic states, 2 runs (84 to 96 atoms): 21 to 52 s each on 16 vCPUs (AMD EPYC, Intel Xeon).", "rev-vdW-DF2 force constants of an adsorbate by finite differences in the DFT code, 2 runs (96 atoms): 411 to 465 s each on 16 vCPUs (AMD EPYC)."]}